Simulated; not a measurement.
{"formula": "KAlVF6", "space_group": "Imma", "property": "relaxed structure and formation energy", "method": {"name": "r²SCAN+U (U = 1 eV on V)", "program": "dft", "known_error": "On oxides and halides with a U in our tests, it missed measured formation enthalpies by 0.03 eV per atom and volumes by 1% on average. Its competing phases and elements may have used any of our builds. Put on one zero, their energies agreed within 0.13 meV per atom in nine of ten, but about one magnetic run in fifty ended in another state."}, "notes": ["A learned potential took the relaxation's first steps, and DFT finished it. No distortion of lower symmetry was looked for, except any that an order of spins or orbitals brings, so the crystal may be unstable against one.", "The hull is built from a list of measured and predicted phases of these elements, in the same method. Most of those were relaxed by a learned potential and then loosely by DFT, which in a few left the potential's cell as it was.", "The energies of the metals with a U, and of O₂, F₂ and Cl₂, each have a shift that is fitted to measured formation enthalpies.", "In our tests on fluorides of Cr and Co, the method favoured the metal's higher valence by about 0.2 eV per metal atom, which bears on the energy above the hull.", "A label such as F1 counts that element's sites, in the structure's order.", "The formation energy is relative to bcc K, fcc Al, V's fitted energy and F₂'s fitted energy.", "Our list of phases has no other structure of this formula, so none was compared.", "In our tests on five chlorides and bromides, the gap in r²SCAN with a U was up to 1.5 eV too narrow. We have tested no fluoride, whose gap may be several eV too narrow.", "r²SCAN+U can choose the wrong magnetic order, or give one to a crystal that really has none."], "values": {"formation_energy_eV_per_atom": -3.437, "energy_above_hull_meV_per_atom": 7, "band_gap_eV": 2.59, "gap_is_direct": false, "least_direct_gap_eV": 2.6, "density_g_per_cm3": 3.06, "volume_Å3_per_atom": 13.93, "magnetic_order": "antiferromagnetic", "kind_of_order_is_decided_in_this_method": true, "net_moment_μB_per_formula_unit": 0.0, "dimensions_of_bonding": 3, "is_polar": false, "nearest_neighbours_Å": {"Al–F": 1.79, "V–F": 2.06, "K–F": 2.72}, "neighbours": {"K": "10 F (5 at 2.72 to 2.99 and 5 at 3.36 to 3.40 Å) [2 more F at 3.55 Å]", "Al": "6 F (4 at 1.79 and 2 at 1.80 Å) [AlF₆ octahedron]", "V": "6 F (2 at 2.06 and 4 at 2.09 Å) [VF₆ octahedron, angles 79 to 101°]", "F1": "2 Al at 1.80 Å (161° apart)", "F2": "2 V at 2.06 Å (119° apart) and 1 K at 2.72 Å", "F3": "1 Al at 1.79 Å, 1 V at 2.09 Å (Al–F–V 131°) and 2 K at 2.99 and 3.36 Å"}, "shortest_distances_of_other_pairs_Å": {"Al–V": 3.53, "Al–Al": 3.55, "V–V": 3.56}, "lowest_mixture_of_other_formulas": [{"formula": "KAlF4", "space_group": "P2_1/m", "share_of_atoms": 0.667, "formation_energy_eV_per_atom": -3.667, "structure_is_from": "the Materials Project"}, {"formula": "VF2", "space_group": "P4_2/mnm", "share_of_atoms": 0.333, "formation_energy_eV_per_atom": -2.998, "structure_is_from": "the Materials Project"}], "energy_above_that_mixture_meV_per_atom": 7}, "structure": {"cell": {"a": 7.093, "b": 7.11, "c": 9.947}, "sites": [["K", "4e", 0, 0.25, 0.6211], ["Al", "4c", 0.25, 0.25, 0.25], ["V", "4a", 0, 0, 0], ["F", "4e", 0, 0.25, 0.2793], ["F", "4e", 0, 0.25, 0.8949], ["F", "16j", 0.2277, 0.0714, 0.1239]], "relaxed_in": "r²SCAN+U (U = 1 eV on V)", "before_relaxation": {"source": "a calculated one from the Alexandria database", "space_group": "Imma", "cell": {"a": 7.195, "b": 7.281, "c": 10.123}, "sites": [["K", "4e", 0, 0.25, 0.6251], ["Al", "4c", 0.25, 0.25, 0.25], ["V", "4a", 0, 0, 0], ["F", "4e", 0, 0.25, 0.2793], ["F", "4e", 0, 0.25, 0.897], ["F", "16j", 0.2274, 0.0731, 0.1247]]}}, "notes_on_the_results": {"notes": ["Through its 6 F, Al shares corners with 2 Al (Al–F–Al 161°) and 4 V. Through its 6 F, V shares corners with 4 Al and 2 V (V–F–V 119°). That count leaves out K.", "The relaxed crystal is itself among the listed phases, one from Alexandria.", "Occupations of the d shells' natural orbitals, out of 1 for each spin, with U = 1 eV on V: V, majority 1.00 × 2, 0.98, 0.12, 0.10 and minority 0.10, 0.09, 0.04, 0.03 × 2.", "The band gap is indirect, from the zone-boundary point k = (0, 0, 1) to Γ. The least direct gap lies at Γ. Here k is in the reciprocal axes of the conventional cell."]}, "run_times": {"relaxation_and_ground_state": ["The learned potential PET-OMat, first guess at the structure, which DFT may not use (18 atoms): 8 s on 4 vCPUs (AMD EPYC).", "r²SCAN+U single point, 7 runs: from 9 s (18 atoms, 48 k-points, spin-polarised) to 39 s (36 atoms, 16 k-points, spin-polarised, light settings) on 4 vCPUs, summing to 2.5 min.", "r²SCAN+U single point, 7 runs (spin-polarised): from 11 s (36 atoms, 16 k-points, light settings) to 22 s (72 atoms, 8 k-points, light settings) on 16 vCPUs (Intel Xeon), summing to 2.0 min.", "r²SCAN+U relaxation, 2 runs (18 atoms, spin-polarised): 14 s (48 k-points, 6 steps) and 27 s (144 k-points, 5 steps) on 16 vCPUs (Intel Xeon).", "r²SCAN+U single point with band energies, 2 runs (18 atoms, 144 k-points, spin-polarised): 11 s (bands at 10 k-points) and 20 s (bands at 77 k-points) on 16 vCPUs.", "Together these used 61 vCPU-minutes."]}}